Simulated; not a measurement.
{"formula": "La2RhGa", "space_group": "P2_1/m", "property": "optical response and colour of a metal", "method": {"name": "r²SCAN", "program": "dft", "known_error": "In our tests on 21 metals, its reflectance near 633 nm missed the measured one by 4 percentage points in the median, but by 19 to 28 in copper, TiN and AuAl₂, and in an earlier test by 38 in VN."}, "notes": ["The spectrum is that of independent particles, without local fields or spin–orbit coupling. The free electrons' damping isn't calculated, but taken as 0.1 eV. The transitions between bands are smeared by 0.1 eV, and their lifetimes, which would smooth peaks and dips, are left out.", "A reflectance is a flat surface's at normal incidence, and the colour is that of its mirror reflection in daylight. They and ε are means over polarisations. The film is free-standing and has that mean ε, and the sunlight is AM1.5G. The sphere is far smaller than the wavelength, and a value for a range is a mean over photon energy. The dip is the lowest clear local minimum from 390 to 750 nm, and its place is only rough.", "r²SCAN misplaces the f levels of La, so the transitions from or to them are unreliable.", "The lowest plasmon is taken as the first energy at which ε₁ rises through zero with an ε₂ under 2, or under 5 if that zero is sharp. The strongest peak of energy loss can lie far higher. Over 8 eV ε₁ often grazes zero, so the plasmon can be many eV wide, and another zero could have counted. Its energy hasn't been tested against measurement."], "structure": {"cell": {"a": 6.331, "b": 3.978, "c": 8.92, "beta": 110.98}, "sites": [["La", "2e", 0.1878, 0.25, 0.4075], ["La", "2e", 0.7228, 0.25, 0.9522], ["Rh", "2e", 0.1125, 0.25, 0.7922], ["Ga", "2e", 0.6529, 0.25, 0.2871]], "relaxed_in": "r²SCAN", "starting_structure": "a calculated one from the Alexandria database"}, "values": {"unscreened_plasma_energy_of_free_electrons_eV": 3.0, "least_unscreened_plasma_energy_over_polarisations_eV": 2.69, "polarisation_of_plasmon_and_onset": "in the direction in which the crystal conducts best", "lowest_plasmon_eV": 11.64, "interband_onset_eV": null, "reflectance_percent": {"450 nm": 49, "550 nm": 48, "633 nm": 53, "650 nm": 54}, "permittivity_at_633_nm": {"ε1": -3.4, "ε2": 14}, "dip_in_reflectance": {"wavelength_nm": 540, "reflectance_percent": 48}, "interband_ε2": {"0.5 eV": 99, "0.75 eV": 62, "1 eV": 45, "1.25 eV": 32, "1.5 eV": 23, "2 eV": 14, "3 eV": 15, "5 eV": 6.6}, "plasmonic_quality_−ε1/ε2_at_633_nm": 0.24, "colour_CIELAB": {"L*": 75, "a*": 3, "b*": 0, "C*": 3}, "sunlight_absorbed_by_an_opaque_piece_percent": 40, "daylight_through_a_10_nm_film_percent": 31, "width_of_hyperbolic_range_eV": 0.0, "absorption_of_a_small_sphere_in_water_um2_per_um3": {"400 to 700 nm": 17, "700 to 1350 nm": 5.6}, "mean_interband_ε2_from_800_to_2500_nm": 48}, "ground_state": {"method": "r²SCAN", "program": "dft", "energy_above_hull_meV_per_atom": 39, "magnetic_order": "none"}, "notes_on_the_results": {"notes": ["The free electrons' plasma energy is 3.00 eV (3.4 along b, 2.9 nearly perpendicular to the ab plane and 2.7 at 8° from a). The plasmon is given for light polarised in the direction in which the crystal conducts best. That polarisation's ε₁ first rises through zero at 0.60 eV, but with an ε₂ of 90 that is too damped to count as a plasmon. The lowest zero that is sharp, or has little loss, is the plasmon at 11.64 eV.", "For light polarised in the direction in which the crystal conducts best, the ε₂ of the transitions between bands is already over 1 at 0.3 eV, the lowest energy that is looked at, so no onset is given. A clear window, in which it stays under 1 just above the plasmon, is looked for only where the plasmon lies under 5 eV.", "At 633 nm, by axis, ε is −8.7 + 17i along b, −1.8 + 13i at 33° from c and 0.35 + 12i at 12° from a. Depending on the polarisation, the reflectance runs from 45 to 63%, a contrast of 18 points.", "The absorption of a small sphere of it in water has no strong, clear peak between 0.5 and 5 eV, but rises to 79 μm² per μm³ by 5 eV. The sphere's plasmon needs ε₁ near −3.5 and a small ε₂.", "From 1.91 eV to 3.15 eV, ε₁ is negative for one polarisation and positive for another, and that is the widest of several such stretches. But to count as hyperbolic it has to be larger in size than ε₂ in both, and no such range is 0.05 eV wide. Within that stretch it comes nearest at 2.50 eV, where ε is −4.0 + 16i along b and 3.1 + 13i at 5° from a."]}, "run_times": {"this_property": ["r²SCAN single point with independent-particle optics (8 atoms, 288 k-points, 144-point k-mesh for the optics, 170 bands, k·p interpolation between the k-points): 3.2 min on 4 vCPUs (AMD EPYC)."]}}